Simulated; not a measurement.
{"formula": "Y3N2S", "space_group": "P6_3/mmc", "property": "electric field gradients and quadrupole couplings", "method": {"name": "r²SCAN", "program": "dft", "known_error": "In our tests on 74 crystals, 83 quadrupole couplings of various elements lay typically 10% from the measured ones, and within 25% four times in five, though small ones can be far off."}, "notes": ["The gradients are for atoms at rest. Vzz is the tensor's principal value of largest size. A coupling is the size of eQVzz/h, for the isotope's tabulated quadrupole moment Q (Stone, IAEA, INDC(NDS)-0833, 2021). A site's number counts its element's sites in the structure's order."], "caution": "Some of these results are doubtful; see the notes after them.", "structure": {"cell": {"a": 3.56, "c": 18.309}, "sites": [["Y", "2a", 0, 0, 0], ["Y", "4f", "1/3", "2/3", 0.1462], ["N", "4f", "1/3", "2/3", 0.5796], ["S", "2b", 0, 0, 0.25]], "relaxed_in": "r²SCAN", "starting_structure": "a calculated one from the Open Quantum Materials Database"}, "values": {"sites": {"Y1": {"Vzz_1e21_V_per_m2": 0.57, "asymmetry": 0.0}, "Y2": {"Vzz_1e21_V_per_m2": 0.51, "asymmetry": 0.0}, "N": {"Vzz_1e21_V_per_m2": 0.42, "asymmetry": 0.0, "Vzz_axis": "along c", "isotope": "14N", "quadrupole_coupling_size_MHz": 0.21, "highest_NQR_line_MHz": 0.157}, "S": {"Vzz_1e21_V_per_m2": 2.93, "asymmetry": 0.0, "isotope": "33S", "quadrupole_coupling_size_MHz": 4.92, "highest_NQR_line_MHz": 2.46}}}, "ground_state": {"method": "r²SCAN", "program": "dft", "energy_above_hull_meV_per_atom": 8, "magnetic_order": "none"}, "notes_on_the_results": {"notes": ["By Löwdin's projections, N's p orbital along the axis of Vzz holds 1.41 electrons, and the two across it 1.42 each on average. These counts move charge from anions to cations, so they compare only between sites with like neighbours, and to about 0.03 electron. In our tests an imbalance of under 0.2 electron followed the gradient poorly.", "At Y1, Y2 and S, a coarser mesh of k-points may change the gradient by up to a quarter, or by 0.04 × 10²¹ V/m² where it is small.", "The remaining notes are on the crystal's structure and ground state.", "The crystal lies 8 meV per atom above another structure of this formula, one from OQMD in space group P-3m1."]}, "run_times": {"this_property": ["r²SCAN single point with electric field gradients (12 atoms, 1,296 k-points): 7 s on 16 vCPUs (AMD EPYC).", "r²SCAN single point with electric field gradients (12 atoms, 588 k-points): 12 s on 4 vCPUs (AMD EPYC).", "r²SCAN single point (12 atoms, 588 k-points): 17 s on 4 vCPUs (AMD EPYC).", "Together these used 3.8 vCPU-minutes."]}}